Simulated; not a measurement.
{"formula": "UNi2B2C", "space_group": "I4/mmm", "property": "Bader charges", "method": {"name": "r²SCAN, with Bader's analysis of the density", "program": "our DFT code", "known_error": "In our tests on over 100 crystals, our DFT code's and VASP's mean charges of an element differed by 0.01 e in the median, and by about 0.3 e at most, in perchlorates, where our DFT code's match a calculation with all the electrons."}, "notes": ["A Bader charge is not an oxidation state: in a salt it's usually smaller, and in an alloy it also counts how the atoms share the space.", "Our own script averages the atoms' charges, and gives any maximum of the density on a bond between two like atoms of a non-metal or metalloid to those atoms.", "Electrons between the atoms, as in an electride, count as an atom's unless the density has a maximum there.", "The values leave out spin–orbit coupling.", "The remaining notes are on the crystal's structure and ground state.", "A partly filled 5f shell has several states in r²SCAN, and a calculation can end in one that is up to 0.1 eV per atom above the lowest, with another gap and another ranking of the magnetic orders. In our tests, r²SCAN's volumes for metals with moments on uranium ran from 4% too small to 7% too large.", "DFT can miss strong correlation in the 5f bands of uranium, so the real states at the Fermi level may be quite different.", "r²SCAN can give a metal moments that are too large, or that the real one lacks, and can choose the wrong order."], "caution": "The crystal's structure or ground state is in some doubt; see the notes after the results.", "values": {"mean_charges_e": {"U": 1.81, "Ni": -0.14, "B": 0.42, "C": -2.38}, "mean_basin_volumes_Å3": {"U": 17.6, "Ni": 11.3, "B": 6.4, "C": 11.7}}, "structure": {"cell": {"a": 3.521, "c": 10.411}, "sites": [["U", "2a", 0, 0, 0], ["Ni", "4d", 0, 0.5, 0.25], ["B", "4e", 0, 0, 0.3549], ["C", "2b", 0, 0, 0.5]], "relaxed_in": "r²SCAN", "starting_structure": "a calculated one from the Materials Project"}, "ground_state": {"method": "r²SCAN", "program": "our DFT code", "energy_above_hull_meV_per_atom": 0, "magnetic_order": "antiferromagnetic"}, "notes_on_the_results": {"notes": ["The remaining notes are on the crystal's structure and ground state.", "The ground state's moments on uranium are the spins alone, without the orbital moments that spin–orbit coupling brings. The real moments on uranium, and their order, may be quite different, and in many such metals they vanish.", "In its magnetic order, a distortion strains the crystal by up to 0.9%, which is averaged out in the structure that is given."]}, "run_times": {"this_property": ["Our DFT code, r²SCAN single point with Bader charges (12 atoms, 784 k-points, spin-polarised): 47 s on 16 vCPUs (AMD EPYC)."]}}